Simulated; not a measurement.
{"property": "binding energies and charge levels of a defect pair", "host": "anatase TiO₂", "formula": "TiO2", "space_group": "I4_1/amd", "defect": "Al on a site of Ti next to a vacancy of O", "symbol": "Al_Ti–v_O", "method": "The defects' values and the gaps are calculated by DFT, and not measured. The main ones are the hybrid HSE06's, with r²SCAN's beside them where those were obtained. The program is the DFT code, a plane-wave PAW code, at 420 eV, with one mean-value k-point in each supercell. In every functional the cell is held at r²SCAN's lattice, and the host's sites and the distances between them are r²SCAN's. At each charge r²SCAN relaxed many starts in the small cell (sites, bonds made or broken, spins and random moves), and the best of those in the main cell. HSE06 then relaxed the best few at the charges that might be stable, with further starts where a carrier might settle on one atom. Charged cells have Kumagai and Oba's correction (Phys. Rev. B 89, 195205), by our own code, with the static permittivity. Band edges are the perfect crystal's in the same functional, a hybrid's from a coarse mesh plus r²SCAN's change to a fine one, and they aren't shifted to the measured gap. As a check of the size, r²SCAN's lowest structures were relaxed again in the large cell. There is no spin–orbit coupling, dispersion term or vibrational energy. Each run's spin is collinear and fixed. Open shells with no net spin were tried only on dangling bonds in a covalent crystal, or where some moments had turned over by themselves. Holes on separate anions were mostly tried only with parallel spins, so their net spin is undecided.", "known_error": "Against 60 measured levels of pairs, most of them in Si and none a deep one in an oxide, this method's HSE06 missed by 0.09 eV on average and by at most 0.42, so close levels or spins may be in the wrong order, and 14 of the 60 came out metastable or at or beyond a band's edge. Against 18 measured binding energies HSE06 missed by 0.21 eV on average and by at most 0.74, nearly always binding too strongly. Other functionals' values weren't checked against measurements. Levels in wide-gap oxides and nitrides are probably less sure, since they move with the share of exact exchange. The large cell moved about 95% of r²SCAN's levels and bindings by 0.09 eV or less, though it tends to move a layered host's further. Searching 61 defects again, with three times the random moves, found a lower state in HSE06 for 5 of them, by 0.2 to 0.5 eV, and at 7 of 183 stable charges.", "definitions": "The two parts are nearest neighbours of their kinds of site, and an interstitial lies beside its partner or on an atom beside it. A binding energy is the separate parts' energy less the pair's, so it's positive where they attract. At a fixed charge the parts share it in the cheapest way that their counted states allow, which may leave a hole (h⁺) or an electron (e⁻) to the crystal. At a given Fermi level each has its own stable charge, and electrons come and go at that level. A neutral defect is the lowest of its neutral state and its charged ones with their carriers given to the crystal, at the band's edge or self-trapped. Each charge has the lowest sites, shape and spin that were found for it, so a level may join states on unlike sites. Levels are thermodynamic. Stable charges, structures and unlabelled values are HSE06's. A level at or just beyond an edge is of a localised state, and may lie inside the real gap, above all where HSE06's is too narrow. Another functional's values are for the same charges, from its own valence band, and may lie outside its own gap. They're left out where no such state was obtained in it, or its lowest isn't counted. A state isn't counted if a carrier has over 30% of its weight spread on the far half of the atoms, so shallow, hydrogen-like levels are missing, and such a donor or acceptor shows as charged across the gap. Nor is one in which the host breaks down at an extreme charge, by joining its anions with more holes than the parts bring or by further atoms leaving their sites, though most that have a milder charge's shape do count, as do most pairs with v_O at +2. Such states weren't searched in full. A state's energy is its cell's less the perfect cell's, with its electrons exchanged at the valence band's top and no reservoir for its atoms. Its nearest atoms are in Å from its middle. An atom's moment is the spin in its share of the cell, which can be a neighbour's dangling bond's. A small v is a vacancy.", "notes_with_values_in_HSE06_unless_they_name_another_method": ["Some of these results are doubtful; see the notes after them."], "band_gap_eV": {"HSE06": 3.65, "r2SCAN": 2.53}, "binding_energies": {"at_fixed_charge": [{"reaction": "Al_Ti(0) + v_O(+2) → Al_Ti–v_O(+2)", "binding_eV": {"HSE06": 0.27, "r2SCAN": 0.24, "r2SCAN_in_the_large_cell": 0.26}}, {"reaction": "Al_Ti(-1) + v_O(+2) → Al_Ti–v_O(+1)", "binding_eV": {"HSE06": 0.44, "r2SCAN": 0.41, "r2SCAN_in_the_large_cell": 0.43}}], "by_fermi_level_in_HSE06": [{"fermi_level": "the host's own trapped hole's", "reaction": "Al_Ti(+1) + v_O(+2) + e⁻ → Al_Ti–v_O(+2)", "doubt": "Undecided, since in HSE06 it would move by -1.7 eV with the rearranged states that aren't counted.", "binding_eV": {"HSE06": 0.17}}, {"fermi_level": "mid-gap", "reaction": "Al_Ti(-1) + v_O(+2) → Al_Ti–v_O(+1)", "binding_eV": {"HSE06": 0.44}}, {"fermi_level": "the conduction band's bottom", "reaction": "Al_Ti(-1) + v_O(+2) → Al_Ti–v_O(+1)", "binding_eV": {"HSE06": 0.44}}], "between_neutral_defects_in_HSE06": {"binding_eV": {"HSE06": 3.34}, "with_their_carriers_in_the_crystal": ["Al_Ti–v_O(+1)", "v_O(+2)"]}, "further_apart_in_r2SCAN": {"charge": 1, "about": "Some pairings beyond nearest neighbours, on the nearest pair's kinds of site, each relaxed once at its spin, with no search. A negative energy means that it's bound more strongly.", "pairings": [{"sites_apart_Å": 3.87, "energy_above_the_nearest_pair_eV": {"r2SCAN": 0.26}}, {"sites_apart_Å": 4.24, "energy_above_the_nearest_pair_eV": {"r2SCAN": 0.34}}, {"sites_apart_Å": 4.27, "energy_above_the_nearest_pair_eV": {"r2SCAN": 0.36}}]}}, "stable_charges_in_HSE06": [2, 1], "charge_transition_levels": [{"transition": "(+2/+1)", "above_valence_band_eV": {"HSE06": 0.58, "r2SCAN": -0.06, "r2SCAN_in_the_large_cell": -0.07}, "below_conduction_band_in_HSE06_eV": 3.07}], "parts_alone": {"Al_Ti": {"stable_charges_in_HSE06": [1, 0, -1], "charge_transition_levels": [{"transition": "(+1/0)", "above_valence_band_eV": {"HSE06": 0.61, "r2SCAN": -0.02, "r2SCAN_in_the_large_cell": -0.02}, "below_conduction_band_in_HSE06_eV": 3.04}, {"transition": "(0/-1)", "above_valence_band_eV": {"HSE06": 0.74, "r2SCAN": 0.1, "r2SCAN_in_the_large_cell": 0.11}, "below_conduction_band_in_HSE06_eV": 2.9}]}, "v_O": {"stable_charges_in_HSE06": [2], "charge_transition_levels": []}}, "states": [{"method": "HSE06", "charge": 2, "stable_for_fermi_levels_eV": [0.0, 0.58], "net_spin_μB": 1, "structure": "One Al lies 0.35 Å from a 6-fold site of Ti, with 5 O at 1.77 to 1.87 Å. A 3-fold site of O is empty, 2.28 Å from the Al. Of the host's other atoms, these have drawn apart: Ti–O from 1.93 to 3.15 Å. Its largest moments, in μB, are 0.88 on O.", "energy_eV": {"HSE06": 2526.288}, "of_which_Kumagai_Oba_correction_eV": -0.151, "nearest_atoms": ["Al -0.02 1.11 0.27", "O 0.01 -2.25 -1.22", "O 0.01 2.80 -0.25", "O -1.82 0.75 0.55", "O 0.02 0.86 2.12", "O 0.00 0.74 -1.56", "O 1.80 0.74 0.52", "Ti 0.00 -0.87 -2.37", "Ti 0.02 -3.25 0.26", "O 5.66 0.79 0.38"], "next_state_found": {"method": "HSE06", "higher_by_eV": {"HSE06": 0.09}, "net_spin_μB": 1, "structure": "One Al lies 0.38 Å from a 6-fold site of Ti, with 5 O at 1.78 to 1.87 Å. A 3-fold site of O is empty, 2.29 Å from the Al. Of the host's other atoms, these have drawn apart: O–Ti from 1.93 to 3.09 Å. Its largest moments, in μB, are 0.84 on O."}}, {"method": "HSE06", "charge": 1, "stable_for_fermi_levels_eV": [0.58, 3.65], "net_spin_μB": 0, "structure": "One Al lies 0.34 Å from a 6-fold site of Ti, with 5 O at 1.77 to 1.88 Å. A 3-fold site of O is empty, 2.27 Å from the Al. Of the host's other atoms, these have drawn apart: Ti–O from 1.93 to 3.14 Å.", "energy_eV": {"HSE06": 2526.865}, "of_which_Kumagai_Oba_correction_eV": -0.083, "nearest_atoms": ["Al 0.00 -1.10 0.27", "O 0.00 2.24 -1.21", "O 0.01 -2.79 -0.25", "O 0.00 -0.84 2.10", "O -0.01 -0.74 -1.56", "O 1.82 -0.75 0.53", "O -1.83 -0.75 0.54", "Ti 0.00 0.87 -2.38", "Ti 0.00 3.25 0.27"]}, {"method": "HSE06", "charge": 0, "stable_for_fermi_levels_eV": null, "net_spin_μB": 1, "structure": "One Al lies 0.33 Å from a 6-fold site of Ti, with 5 O at 1.77 to 1.89 Å. A 3-fold site of O is empty, 2.25 Å from the Al. Of the host's other atoms, these have drawn apart: Ti–O from 1.93 to 2.89 Å. Its largest moments, in μB, are 0.75 on Ti.", "energy_eV": {"HSE06": 2530.703}, "of_which_Kumagai_Oba_correction_eV": 0}], "search": {"charges_tried": [-1, 0, 1, 2], "r2SCAN_relaxations_in_the_small_cell": 205, "r2SCAN_relaxations_in_the_main_cell": 16, "HSE06_relaxations": 12}, "host_crystal": {"lattice": "relaxed in r²SCAN", "primitive_cell_Å": ["-3.7778 0.0000 0.0000", "0.0000 -3.7778 0.0000", "1.8889 1.8889 4.7916"], "atoms_Å": ["Ti 0.0000 -0.9445 1.1979", "Ti -1.8889 -0.9445 3.5937", "O 0.0000 -2.8334 0.7885", "O -1.8889 0.9445 4.0031", "O 0.0000 -0.9445 3.1843", "O -1.8889 -0.9445 1.6073"], "static_permittivity_in_r2SCAN_xx_yy_zz": [57.0, 57.0, 27.0], "supercells": {"small": {"atoms": 72, "nearest_image_Å": 9.6}, "main": {"atoms": 162, "nearest_image_Å": 12.8, "matrix": [[2, -1, 2], [1, -2, -2], [4, 1, 1]], "k_point": [0.23, -0.23, -0.208]}, "large": {"atoms": 324, "nearest_image_Å": 16.5}}}, "notes_on_the_results": {"notes_with_values_in_HSE06_unless_they_name_another_method": ["Al_Ti(+1) has a state in which atoms of the host have joined or left their sites to take the further holes, which isn't counted. It would lie under the less positive charges for a Fermi level below 1.10 eV. The state that is given lies 0.86 eV above it.", "Al_Ti(+2) has a state in which atoms of the host have joined or left their sites to take the further holes, which isn't counted. It would lie under the less positive charges for a Fermi level below 1.19 eV.", "In HSE06 the host traps a hole by itself, 0.51 eV from the band's edge, so a further one that a defect holds no more than 0.05 eV deeper isn't counted."]}, "run_times": ["search of many r²SCAN relaxations, four at a time, in the small cell, 7 runs (71 to 72 atoms): 724 to 1,245 s each on 16 vCPUs (AMD EPYC, Intel Xeon).", "r²SCAN relaxation, in the main cell, 22 runs: 55 to 348 s each on 8 vCPUs (AMD EPYC).", "HSE06 band edges, in the primitive cell (6 atoms): 9 s on 32 vCPUs (AMD EPYC).", "r²SCAN band edges, in the primitive cell, 2 runs (6 atoms): 6 to 23 s each on 32 vCPUs (AMD EPYC).", "HSE06 relaxation, in the main cell, 13 runs: 6 to 29 s each on one H100.", "r²SCAN relaxation, in the large cell, 3 runs: 5 to 15 s each on one H100."]}